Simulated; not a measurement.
{"formula": "CoSi", "space_group": "P2_13", "property": "the elastic constants, and the bulk, shear and Young's moduli", "method": {"name": "small strains, starting from the crystal as relaxed in rVV10", "program": "VASP 6.6.1", "run_in": "rVV10", "as_run": ["VASP strained the relaxed crystal, in rVV10."], "in_general": "The cell is strained slightly along each independent direction, its atoms are relaxed, and the elastic constants are read from the stresses, in the ground state's own method and magnetic order. The moduli are Hill's means for a dense polycrystal at 0 K. They say how a perfect crystal gives at first, and nothing of when it yields or breaks. Our DFT code, VASP or ABINIT gives the forces and stresses, and our own scripts fit the constants to them. Outside our DFT code they also relax the atoms, and they correct VASP's stress for its cutoff."}, "notes": ["VASP strained the relaxed crystal, in rVV10."], "values": {"bulk_modulus_in_GPa": 214, "shear_modulus_in_GPa": 113, "Young's_modulus_in_GPa": 288}, "structure": {"cell": {"a": 4.451}, "sites": [["Co", "4a", 0.1048, 0.1048, 0.1048], ["Si", "4a", 0.4067, 0.4067, 0.4067]], "relaxed_in": "rVV10", "starting_structure": "a measured one from the Crystallography Open Database"}, "notes_on_the_results": {"notes": ["Elastic constants in GPa (atoms relaxed under strains of about 2%): C₁₁ = 359, C₁₂ = 141, C₄₄ = 116.", "A polycrystal, by Hill's mean: bulk modulus 214 GPa, shear modulus 113 GPa, Young's modulus 288 GPa, Poisson's ratio 0.28."]}, "run_times": {"this_calculation": ["The learned potential PET-OMat, finite-difference Hessian to precondition DFT's relaxation, 2 runs (8 atoms): 9 to 10 s each on 4 vCPUs (AMD EPYC).", "VASP, rVV10 relaxation in a fixed cell for the elastic constants, 2 runs (8 atoms, 15×15×15 k-mesh): 23 min (3 steps) and 30 min (4 steps) on 16 vCPUs (AMD EPYC).", "Together these used 14 vCPU-hours."]}}